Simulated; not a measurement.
{"molecule": "SeOF", "what": "The cross section and rate for the ionisation of fluorooxoselenium by electrons, with its polarisability, in the gas", "formula": "FOSe", "about": "Each species is calculated as one molecule in vacuum, in its lowest form found. Molecules are chosen to fill series, and some have never been made.", "series": ["The ions of MOF, in the gas", "The ions of Se(O)X, in the gas", "The ions of SeOₙF, in the gas", "The ions of SeOFₙ, in the gas"], "method": {"structure": "The lowest form found of the neutral, a doublet, from starts that the learned potential OrbMol-v2 proposed. It was relaxed in ωB97X-D3(BJ), in PySCF.", "cross_section": "The binary-encounter-Bethe (BEB) model of Kim and Rudd (Phys. Rev. A 50, 3954), a formula with no fitted constant, on the binding and kinetic energies of Hartree–Fock orbitals from PySCF 2.15.1. Those are in def2-TZVP. The level with the largest share (90%) of the orbital that ωB97X-D3(BJ)'s ion lacks is moved to ωB97M-V's vertical ionisation energy, as is any that lies above that, and the others keep Hartree–Fock's energies, which are often too deep. The rates depend strongly on those levels, so they're rougher than the peak. It's the total over all the ions that a collision gives, but leaves out excitation followed by autoionisation. Orbitals of like energies are listed together. Atoms beyond Ne have that basis uncontracted, and SBKJC core potentials, after Huo and Kim (Chem. Phys. Lett. 319, 576). Ionisation from those cores is left out.", "on_G₀W₀'s_levels": "The same sum, on ωB97X-D3(BJ)'s orbitals in that basis, with their binding energies from PySCF's G₀W₀ (density-fitted, by analytic continuation), and with no level moved. Each estimates a band of the photoelectron spectrum, without spin–orbit coupling, though beyond about 20 eV a real band often breaks up into satellites. Levels that DFT puts deeper than 40 eV only keep DFT's energies, and are marked so. A level's make-up is Löwdin's, in the free atoms' orbitals. Each spin has levels of its own, which only roughly stand for the ion's multiplets.", "dipole_and_polarisability": "ωB97M-V without its VV10 term, in PySCF, with all electrons in x2c-TZVPPall and diffuse functions. The polarisability is the electronic part alone, from the dipole in small static fields."}, "checks_against_measurements": ["On 13 measured peak cross sections of main-group molecules (etchants, CO2 and halides of Si, Ga, Ge and Sn), BEB on Hartree–Fock's levels is off by a mean of 1.54 Å² (20.6%), and it misses the limits that were set beforehand (20% in values, 50% in their differences, and 85% of those with the right sign). Its mean signed error is -9.8%, and its largest is 3.71 Å². Its differences between related molecules are 38% off, and 10 of the 11 that are clearly not zero have the right sign. On those 13, BEB on G₀W₀'s levels is off by 22.7%, and misses the limits too. On 7 more (alcohols, oxides of nitrogen and C2H2), which are too few to judge, the two are off by 12.5% and 20.6%, or 16.1% and 19.5% with a rough value for SiMe4.", "The rates, and the cross sections away from the peak, aren't checked.", "On 240 measured photoelectron bands up to 20 eV, of 50 small closed-shell molecules with no metal (matched in order), G₀W₀ is off by a mean of 0.24 eV (1.6%) and at most 1.0 eV, which passes the limit of 3% that was set beforehand. On 58 measured first bands of closed shells, many with heavy atoms, G₀W₀ is off by a mean of 0.15 eV (1.3%) and at most 0.5 eV, which passes the limit of 3% that was set beforehand. Radicals' aren't checked.", "On 16 measured polarisabilities (of hydrides, halides, three metallocenes and OsO4), ωB97M-V is off by a mean of 0.31 Å³ (3.6%), which passes the limit of 6% that was set beforehand, as do its trends. It had no case like this one, so this counts as unchecked."], "vertical_ionisation_energy_eV": {"ωB97M-V": 10.05, "PBE0-D3(BJ)": 10.15, "r²SCAN-D4": 10.02, "B2GP-PLYP-D3(BJ)": 9.86, "CCSD(T)": 9.82}, "Hartree–Fock_orbitals_[binding_eV,kinetic_eV,electrons]": [[11.0, 33.5, 1, "moved to the ionisation energy"], [12.1, 33.7, 1], [13.8, 56.8, 1], [14.8, 60.3, 1], [15.1, 54.6, 1], [16.0, 60.8, 1], [17.8, 71.3, 1], [18.5, 73.7, 3], [18.8, 65.9, 2], [19.1, 67.0, 1], [24.2, 45.7, 1], [25.6, 40.2, 1], [36.2, 63.6, 1], [38.5, 72.0, 1], [43.4, 99.9, 2], [561.3, 794.7, 2], [715.9, 1013.5, 2]], "BEB_cross_section_Å²": {"12 eV": 0.126, "15 eV": 0.457, "20 eV": 1.3, "30 eV": 2.97, "50 eV": 4.63, "70 eV": 5.21, "100 eV": 5.35, "200 eV": 4.59, "500 eV": 2.87, "1000 eV": 1.79}, "its_peak": {"eV": 93, "Å²": 5.36}, "BEB_rate_coefficient_for_Maxwellian_electrons_m³_per_s": {"kT = 2 eV": {"value": 7.7e-17, "with_the_methods'_highest_and_lowest_ionisation_energies": [7.4e-17, 8.7e-17]}, "kT = 3 eV": {"value": 6.8e-16, "with_the_methods'_highest_and_lowest_ionisation_energies": [6.6e-16, 7.3e-16]}, "kT = 5 eV": {"value": 4.9e-15, "with_the_methods'_highest_and_lowest_ionisation_energies": [4.9e-15, 5.1e-15]}, "kT = 10 eV": {"value": 2.9e-14, "with_the_methods'_highest_and_lowest_ionisation_energies": [2.9e-14, 3e-14]}}, "on_G₀W₀'s_levels": {"G₀W₀_levels_[binding_eV,kinetic_eV,electrons,make-up]": [[10.0, 43.2, 1, "62% Se 4p, 29% O 2p"], [12.4, 63.0, 1, "73% O 2p"], [12.8, 50.0, 1, "56% O 2p, 27% Se 4p"], [12.8, 64.7, 1, "75% O 2p"], [13.9, 62.0, 1, "43% O 2p, 29% F 2p"], [14.3, 65.5, 2, "48% O 2p, 34% F 2p"], [16.1, 70.3, 2, "74% F 2p"], [16.4, 64.6, 2, "61% F 2p, 20% Se 4p"], [17.0, 62.5, 2, "51% F 2p, 20% Se 4p"], [21.8, 46.1, 1, "47% Se 4s"], [22.7, 44.0, 1, "51% Se 4s"], [31.1, 64.6, 1, "63% O 2s"], [31.9, 67.2, 1, "65% O 2s"], [37.2, 97.7, 2, "84% F 2s"], [524.0, 793.9, 2, "100% O 1s", "DFT's"], [674.2, 1012.9, 2, "100% F 1s", "DFT's"]], "BEB_cross_section_Å²": {"10 eV": 0.00031, "12 eV": 0.112, "15 eV": 0.505, "20 eV": 1.63, "30 eV": 3.53, "50 eV": 5.38, "70 eV": 6.0, "100 eV": 6.13, "200 eV": 5.23, "500 eV": 3.26, "1000 eV": 2.02}, "its_peak": {"eV": 91, "Å²": 6.14}, "BEB_rate_coefficient_for_Maxwellian_electrons_m³_per_s": {"kT = 2 eV": 8.2e-17, "kT = 3 eV": 7.7e-16, "kT = 5 eV": 5.8e-15, "kT = 10 eV": 3.5e-14}, "agreement": "Its first level, at 9.99 eV, is 1% below ωB97M-V's vertical ionisation energy. Its peak is 15% above that on Hartree–Fock's levels, and its rate at kT = 3 eV is 14% above theirs."}, "in_ωB97M-V": {"dipole_moment_D": 2.73, "mean_polarisability_Å³": 4.54}, "atoms_in_ωB97X-D3(BJ)_Å": "Se 0.000 0.000 0.000; O -1.157 -0.687 -0.876; F -0.696 1.504 0.561", "run_times": ["ωB97X-D3(BJ) relaxations of a neutral species, with its vibrations, and its single points in four functionals and with spin–orbit coupling, and its ions at that structure, its Hartree–Fock orbitals and its dipole in small fields, in PySCF (3 atoms): 108 s on 4 vCPUs (Intel Xeon).", "ωB97X-D3(BJ) single points of a neutral and its cation, with the neutral's Hartree–Fock orbitals and G0W0 levels, in PySCF (3 atoms): 23 s on 4 vCPUs (AMD EPYC)."]}